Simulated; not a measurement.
{"formula": "CuScS2", "space_group": "P3m1", "property": "point defect", "of": {"defect": "Cu vacancy"}, "method": {"name": "HSE06 supercell at one k-point, with the atoms held where r²SCAN left them after a search in PBEsol, and corrected for its size", "program": "VASP 6.6.1, with our DFT code for the band gap and the permittivities, and pydefect 0.10.1 for the correction", "known_error": "This sort of defect wasn't checked systematically, but donors' levels deeper than 0.1 eV were 0.3 eV from measured ones on average, and anion vacancies' 0.5 eV."}, "notes": ["Charges from +1 to −1 were calculated, in a supercell of 48 atoms whose images lie 9.6 Å apart. There, at one mean-value k-point, away from Γ, VASP relaxed six defect structures with PBEsol, and then, with r²SCAN, the best at each charge that the defect held. A relaxation stops, often at its first step in the second functional, once it is predicted to gain under 4 meV more in the first or 8 meV in the second, and that gain is counted. One that runs out of steps may have up to 50 meV left. The size correction (after Kumagai and Oba) uses a static permittivity of 12 to 21 by axis.", "A shallow level's depth isn't the hybrid's own, since the model takes its mass and permittivity from the study in r²SCAN.", "The remaining notes are on the crystal's structure and ground state.", "r²SCAN puts Cu's and Ag's filled d levels too high, so such a compound's gap is typically 0.6 to 1.1 eV too narrow, and can close."], "caution": "Some of these results are doubtful; see the notes after them.", "structure": {"cell": {"a": 3.735, "c": 5.997}, "sites": [["Cu", "1a", 0, 0, 0], ["Sc", "1b", "1/3", "2/3", 0.3989], ["S", "1a", 0, 0, 0.6232], ["S", "1c", "2/3", "1/3", 0.1401]], "relaxed_in": "r²SCAN", "starting_structure": "a measured one from the Crystallography Open Database"}, "values": {"host_band_gap_eV": 1.89, "stable_charges": [0, -1], "transition_levels": [{"charges": "0/-1", "above_valence_band_eV": 0.03, "below_conduction_band_eV": 1.86, "kind": "shallow acceptor"}]}, "ground_state": {"method": "r²SCAN", "program": "our DFT code", "energy_above_hull_meV_per_atom": 0, "magnetic_order": "none"}, "notes_on_the_results": {"notes": ["VASP then ran HSE06 on two of the defect's structures and on the perfect cell, with the atoms held. Those are the states that were stable in r²SCAN or might become so, and the hybrid hasn't tested any other charge. The valence-band top is the perfect cell's highest level, moved by r²SCAN's step from its k-point to the true top, and the gap of 1.9 eV is HSE06's by our DFT code.", "As the Fermi level rises through the gap, the defect's charge goes from 0 to −1. (0/−1) is shallow: no deeper state of its hole was found, and a hydrogen-like model with a calculated band mass of 0.72 free-electron masses binds it by roughly 0.032 eV. No positive state was found to be stable in the gap.", "Counting from the valence-band top, the study from r²SCAN's energies, in the same gap, has (0/−1) shallow, about 0.032 eV from the valence-band top by a hydrogen-like model.", "At a charge of −1, its 4 nearest S (at first 2.26 to 2.31 Å away) move by under 0.05 Å on average.", "In HSE06 some of the charge is in a band at a charge of 0, so that state is left out.", "These further numbers aren't settled. A state at a charge of 0 isn't counted, since some of the charge is in a band. If it is counted, then by HSE06's own states, at 0 and −1, (0/−1) lies 0.10 eV above the valence-band top. The energy of so spread a hole depends on the cell. At its one k-point, the perfect crystal's highest filled level lies 0.16 eV below the valence-band top, and the hole gains up to 0.15 eV by exchange with itself."]}, "run_times": {"this_property": ["Our DFT code, r²SCAN single point (4 atoms, 144 k-points): 5 s on 4 vCPUs (AMD EPYC).", "Our DFT code, HSE06 single point with band energies (4 atoms, 243 k-points, bands at 2 k-points): 26 s on 16 vCPUs (AMD EPYC).", "Our DFT code, r²SCAN single point with band energies (4 atoms, 288 k-points, bands at 4 k-points): 6 s on 4 vCPUs (AMD EPYC).", "Our DFT code, r²SCAN DFPT Γ-point phonons, permittivity and Born charges with their ground state (4 atoms, 243 k-points, further k-points of its own for the field's response): 38 s on 4 vCPUs (AMD EPYC).", "pydefect, finite-size charge corrections, 6 runs: 2 to 3 s each on 4 vCPUs (AMD EPYC), summing to 16 s.", "Its runs, timed or not, include those on the perfect crystal, and the semilocal search for the defect's structures."]}}